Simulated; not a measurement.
{"formula": "CsHgF3", "space_group": "Pm-3m", "property": "band gap under pressure", "method": {"name": "r²SCAN, from cells of slightly less and more volume with the shape and atoms relaxed, at 0 K", "program": "dft", "known_error": "In our tests of r²SCAN on nine mostly stiff crystals without moments, the gap's dE/d ln V was on average 1.0 eV from the measured one and its dE/dP 7 meV per GPa, though a soft crystal's error per GPa can be many times that."}, "notes": ["The slopes leave out spin–orbit coupling, which can change them.", "The remaining notes are on the crystal's structure and ground state.", "The gap of a halide in r²SCAN is typically 25 to 35% too narrow, by our tests.", "With spin–orbit coupling a gap in r²SCAN is usually too narrow, so it needn't be nearer the real one than the gap without."], "caution": "Some of these results are doubtful; see the notes after them.", "values": {"gap_slope_with_pressure_meV_per_GPa": -0.2, "gap_slope_with_log_volume_eV": 0.01, "least_direct_gap_slope_with_log_volume_eV": -6.34, "hydrostatic_bulk_modulus_GPa": 60.3}, "structure": {"cell": {"a": 4.586}, "sites": [["Cs", "1a", 0, 0, 0], ["Hg", "1b", 0.5, 0.5, 0.5], ["F", "3c", 0, 0.5, 0.5]], "relaxed_in": "r²SCAN", "starting_structure": "a measured one from the Crystallography Open Database"}, "ground_state": {"method": "r²SCAN", "program": "dft", "energy_above_hull_meV_per_atom": 0, "band_gap_eV": 1.23, "band_gap_with_spin_orbit_eV": 1.11, "magnetic_order": "none"}, "notes_on_the_results": {"notes": ["With 2% less and more volume (steps of 0.02 in ln V), and the shape and atoms relaxed, the pressure changes by +1.27 and −1.14 GPa, which is a bulk modulus of 60.3 GPa.", "The r²SCAN gap changes by −1 meV when squeezed and by 0 meV when stretched, so dE/d ln V is 0.01 eV and dE/dP is −0.2 meV per GPa.", "The least direct gap changes by +128 meV when squeezed and by −126 meV when stretched, so its dE/d ln V is −6.34 eV and its dE/dP is 105.2 meV per GPa.", "A slope of under 1 eV in the volume is within the method's error, so even its sign is unsure."]}, "run_times": {"this_property": ["r²SCAN relaxation in a fixed cell, 3 runs (5 atoms, 500 k-points, 1 step): 6 to 8 s each on 4 vCPUs (AMD EPYC), summing to 20 s.", "r²SCAN single point with band energies, 3 runs (5 atoms, 5×5×5 k-mesh, bands at 20 k-points): 5 to 6 s each on 4 vCPUs (AMD EPYC), summing to 16 s.", "Together these used 2.4 vCPU-minutes."]}}